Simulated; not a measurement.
{"formula": "Fe4P6ON12", "space_group": "I-43m", "property": "relaxed structure and formation energy", "method": {"name": "r²SCAN", "program": "dft", "known_error": "On compounds other than oxides and halides in our tests, it missed measured formation enthalpies by 0.06 eV per atom and volumes by 1.6% on average. Its competing phases and elements may have used one too. Put on one zero, their energies agreed within 0.13 meV per atom in nine of ten, but about one magnetic run in fifty ended in another state."}, "notes": ["A learned potential took the relaxation's first steps, and DFT finished it. No distortion of lower symmetry was looked for, except any that an order of spins or orbitals brings, so the crystal may be unstable against one.", "The hull is built from a list of measured and predicted phases of these elements, in the same method. Most of those were relaxed by a learned potential and then loosely by DFT, which in a few left the potential's cell as it was.", "In our tests the cohesive energies of 22 transition metals missed by 0.4 eV per atom on average, and a compound carries its elements' errors in proportion.", "Our list of phases has no other structure of this formula, so none was compared.", "r²SCAN can choose the wrong magnetic order, or give one to a crystal that really has none."], "caution": "Some of these results are doubtful; see the notes after them.", "values": {"formation_energy_eV_per_atom": -0.543, "energy_above_hull_meV_per_atom": 0, "cohesive_energy_eV_per_atom": 4.86, "band_gap_eV": 0.97, "gap_is_direct": false, "least_direct_gap_eV": 1.07, "density_g_per_cm3": 3.77, "volume_Å3_per_atom": 11.36, "magnetic_order": "ferrimagnetic", "kind_of_order_is_decided_in_this_method": true, "net_moment_μB_per_formula_unit": 0.0, "dimensions_of_bonding": 3, "is_polar": false, "nearest_neighbours_Å": {"P–N": 1.63, "Fe–O": 2.03}, "neighbours": {"Fe": "1 O at 2.03 Å and 3 N at 2.07 Å [FeON₃, with angles of 93 and 123°]", "P": "4 N at 1.63 Å", "O": "4 Fe at 2.03 Å", "N": "2 P at 1.63 Å (122° apart) and 1 Fe at 2.07 Å"}, "shortest_distances_of_other_pairs_Å": {"Fe–Fe": 3.32}, "lowest_mixture_of_other_formulas": [{"formula": "P3N5", "space_group": "C2/c", "share_of_atoms": 0.617, "formation_energy_eV_per_atom": -0.421, "structure_is_from": "the Materials Project"}, {"formula": "FeN", "space_group": "F-43m", "share_of_atoms": 0.272, "formation_energy_eV_per_atom": -0.15, "structure_is_from": "the Materials Project"}, {"formula": "Fe2O(PO4)", "space_group": "I4_1/amd", "share_of_atoms": 0.07, "formation_energy_eV_per_atom": -2.002, "structure_is_from": "the Materials Project"}, {"formula": "FeP", "space_group": "Pnma", "share_of_atoms": 0.041, "formation_energy_eV_per_atom": -0.45, "structure_is_from": "the Materials Project"}], "energy_above_that_mixture_meV_per_atom": -84}, "structure": {"cell": {"a": 8.055}, "sites": [["Fe", "8c", 0.1458, 0.1458, 0.1458], ["P", "12d", 0.25, 0.5, 0], ["O", "2a", 0, 0, 0], ["N", "24g", 0.1381, 0.1381, 0.4028]], "relaxed_in": "r²SCAN", "before_relaxation": {"source": "a guess, made by putting other elements into another crystal's structure, and relaxing or resizing it with learned potentials", "space_group": "I-43m", "cell": {"a": 8.032}, "sites": [["Fe", "8c", 0.1479, 0.1479, 0.1479], ["P", "12d", 0.25, 0.5, 0], ["O", "2a", 0, 0, 0], ["N", "24g", 0.1388, 0.1388, 0.4032]]}}, "notes_on_the_results": {"notes": ["Through its 1 O and 3 N, Fe shares corners with 3 Fe (Fe–O–Fe 109°) and 6 P. Through its 4 N, P shares corners with 4 Fe and 4 P (P–N–P 122°).", "The formation energy is relative to ferromagnetic bcc Fe, black P (measured enthalpies usually start from red P or else from white P, which lies higher), O₂ molecules and N₂ molecules.", "The relaxed crystal is itself among the listed phases, one built by analogy with a form of Zn₄P₆ON₁₂.", "Its opposed Fe moments are equal, as in an antiferromagnet, and it counts as ferrimagnetic only because the cell that was calculated lacks the symmetry that relates their sites in the structure that is given.", "A distortion to a lower symmetry strains the crystal by up to 0.2% and shifts atoms by up to 0.05 Å, which is averaged out in the structure that is given.", "The band gap runs from the top of the valence bands at Γ in the spin of the positive moments to the bottom of the conduction bands at a point near k = (0.57, 0.3, 0.27) in the other. The least direct gap within one spin lies at a point near k = (0.42, 0.14, 0.03). Here k is in the reciprocal axes of the conventional cell.", "Without a U, the gap in r²SCAN of a compound with moments on an open d shell can be several times too narrow."]}, "run_times": {"relaxation_and_ground_state": ["The learned potential PET-OMat, first guess at the structure, which DFT may not use (23 atoms): 13 s on 4 vCPUs (AMD EPYC).", "r²SCAN single point, 2 runs (23 atoms, spin-polarised): 29 s (5×5×5 k-mesh, light settings) and 33 s (32 k-points) on 4 vCPUs (AMD EPYC).", "r²SCAN single point, 10 runs (spin-polarised): from 17 s to 40 s (both of those: 23 atoms, 6×6×6 k-mesh, light settings) on 16 vCPUs (AMD EPYC), summing to 4.6 min.", "r²SCAN relaxation, 3 runs (23 atoms, spin-polarised): from 1.8 min (6×6×6 k-mesh, 6 steps) to 4.0 min (175 k-points, 7 steps) on 16 vCPUs (AMD EPYC), summing to 8.0 min.", "r²SCAN single point (23 atoms, 6×6×6 k-mesh, light settings): 14 s on 4 vCPUs (AMD EPYC).", "r²SCAN single point, 19 runs (spin-polarised): from 14 s (23 atoms, 5×5×5 k-mesh, light settings) to 2.8 min (46 atoms, 96 k-points) on 16 vCPUs (AMD EPYC), summing to 14 min.", "r²SCAN relaxation, 3 runs (spin-polarised): from 48 s (23 atoms, 72 k-points, 6 steps) to 2.0 min (46 atoms, 48 k-points, 6 steps) on 16 vCPUs (AMD EPYC), summing to 3.8 min.", "r²SCAN single point with band energies, 3 runs (23 atoms, 168 k-points, spin-polarised): from 61 s (bands at 15 k-points) to 92 s (bands at 152 k-points) on 16 vCPUs (AMD EPYC), summing to 3.8 min.", "Together these used 9.1 vCPU-hours."]}}